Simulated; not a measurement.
{"fragment": "Co(CH2CHCH2)", "formula": "CoC3H5", "face": "Co(0001)", "about": "Part of a network of reactions for the thermal atomic layer deposition of Co on itself. The slab was cut from the crystal at rev-vdW-DF2's lattice (a = 2.478, c = 4.003 Å), and is 6.0 Å thick, with its lowest 50% of atoms held. It's a magnet in rev-vdW-DF2, with up to 1.7 μB on an atom, and the learned potentials that proposed its structures take no spin. In rev-vdW-DF2's tests of this slab with Cl, CO and an adatom, a finer k-mesh than the energies' moved an energy of adsorption by up to 0.02 eV (1.2%), a wider cell (where the site was the same) by 0.01 eV (0.7%), and more held layers by 0.02 eV (0.9%), where the percentages are of those energies' mean size. r²SCAN+rVV10 makes the clean slab a stronger magnet than rev-vdW-DF2 does (1.80 μB an atom against 1.67), and can stand apart on it: counted from CH₄ and H₂, it puts a C atom 0.67 eV higher, against at most 0.13 on the pure metals without spin.", "method": "Plane-wave PAW DFT. rev-vdW-DF2 made the structures and vibrations, from starts that learned potentials proposed, and r²SCAN+rVV10, optB88-vdW and RPBE are single points on those structures. optB88-vdW is close kin to rev-vdW-DF2, so their agreement shows little, and RPBE has no dispersion, so it binds large fragments too weakly. A star marks what is adsorbed. Each fragment is alone in its cell on a clean face, where a film that grows is crowded and rough. Energies are electronic, with no zero-point energy unless they say so. The slab is Co64, with its lowest 32 atoms held, in a cell of 0.85 nm² by 22.5 Å, with a dipole correction. Its k-mesh is 2×2 shifted for structures and 3×3 shifted for energies, which are extrapolated from a Gaussian smearing of 0.2 eV. Each energy had a search for lower electronic states. rev-vdW-DF2's also tested for a magnet, and the other methods have spin only where it found one. Free molecules and solids were relaxed in rev-vdW-DF2 too, in cells and meshes of their own, and each method has one cutoff for them and the slab. Atoms count as bonded within 1.22 times the sum of their covalent radii plus 0.1 Å, and hollows of different stacking aren't told apart. Wavenumbers are with the slab held still, so by the reduced mass the stretch of a bond to one of its atoms is too low, by up to about half where that atom is much the lighter.", "search": "The learned potential PET-MAD relaxed 112 starts, which were made by docking it at random sites. It then tried 64 changes to the lowest. Another learned potential relaxed 144 more starts. DFT relaxed 5 of the proposed structures.", "known_errors": ["Against 9 binding energies of H, O and small molecules on Ru, Rh and Ir, derived from measurements, the mean absolute error was 0.33 eV (29% of the mean size) in rev-vdW-DF2, 0.49 (43%) in r²SCAN+rVV10, 0.33 (29%) in optB88-vdW and 0.29 (25%) in RPBE. In rev-vdW-DF2, all of them were too strong. RPBE's error is mostly that of NH₃ and two alkanes, which it binds too weakly or not at all. In rev-vdW-DF2, 7 differences between them of over 0.2 eV (0.61 on average) were 25% off, and 100% had the right sign. So rev-vdW-DF2 missed our pass mark (0.2 eV and 25%, with differences under 50% off and 85% right in sign). Trends between faces are barely tested. No measured case had a halogen, a precursor or a large ligand, or was on Mo or a compound.", "In all 26 whole reactions that were checked against tabulated enthalpies (of metal halides, carbonyls and RuO₄), all four methods put the way from the gaseous precursor to the film too far uphill, by a mean 1.6 to 1.9 eV a molecule (47% to 57% of the mean size). Their spread doesn't show this error, and how it's shared among the steps is unknown.", "A random 75 early fragments were searched again, about three times as hard and from another seed. In rev-vdW-DF2 that found a state over 0.1 eV lower (3% of a mean formation energy) in 6 of them, by at most 0.8 eV. The larger ones among them had had about 50 to 65 starts on PET-MAD, where later ones have 112."], "first_starts_that_became_something_else_on_PET-MAD": {"CoH(CHCHCH)* + H*": 9, "CoH(CH2CCH2)*": 6, "CoH2(CHCHCH)*": 4, "Co(CH2CH)(CH)* + H*": 3, "others": 6}, "formation_energy_eV": {"reaction": "Co(solid) + 3 CH4(g) → Co(CH2CHCH2)* + 3.5 H2(g)", "rev-vdW-DF2": 3.12, "r²SCAN+rVV10": 3.27, "optB88-vdW": 3.13, "RPBE": 4.31, "range": "1.19 eV, 34% of their mean size (0.15 eV without RPBE)", "signs": "agree"}, "in_rev-vdW-DF2": {"bonded": "Co to 3 Co; C to 1 Co; C to 3 Co", "bonds_to_the_slab_Å": {"Co1–Co(s)": [2.2, 2.21, 2.43], "C5–Co(s)": [2.2], "C7–Co(s)": [2.14, 2.17, 2.24]}, "own_bonds_Å": {"Co1–C2": 1.98, "C2–H3": 1.1, "C2–H4": 1.1, "C2–C5": 1.44, "C5–H6": 1.09, "C5–C7": 1.45, "C7–H8": 1.12, "C7–H9": 1.13}, "bader_charge_e": -0.24, "bader_charges_e": {"Co1": 0.23, "C2": -0.21, "H3": 0.03, "H4": 0.03, "C5": -0.09, "H6": 0.05, "C7": -0.32, "H8": 0.02, "H9": 0.03}, "work_function_eV": {"clean": 5.21, "with_it": 4.31}, "d_band_centre_of_the_bonded_atoms_when_clean_eV": -1.39, "moment_of_the_cell_μB": {"clean": 106.89, "with_it": 107.69}, "largest_move_of_a_slab_atom_Å": 0.24, "wavenumbers_cm-1": "75 93 147 156 198 216 261 345 441 490 574 692 785 851 923 998 1034 1154 1179 1265 1358 1408 2639 2711 2952 3023 3041", "poses_and_their_eV_above_it_on_the_structures_mesh": [["Co to 3 Co; C to 1 Co; C to 3 Co", 0.0], ["Co to 3 Co; C to 3 Co; C to 1 Co", 0.02], ["Co to 4 Co; C to 3 Co; C to 1 Co", 0.05], ["Co to 3 Co; C to 3 Co; C to 1 Co (×2)", 0.18]], "structure_Å": "Co1 0.00 0.00 1.67; C2 -0.46 -1.28 3.10; H3 -1.50 -1.02 3.34; H4 0.25 -1.05 3.91; C5 -0.25 -2.53 2.42; H6 0.67 -3.08 2.63; C7 -1.31 -3.26 1.74; H8 -2.33 -2.86 1.99; H9 -1.28 -4.37 1.96; Co(s) 1.31 -0.36 -0.07; Co(s) -0.03 1.82 0.06; Co(s) -1.35 -0.31 -0.05; Co(s) -0.04 -2.42 0.23; Co(s) -2.54 -2.49 0.03; Co(s) -1.26 -4.61 0.04"}, "run_times": ["a search for a fragment's poses with the learned potential PET-MAD (73 atoms): 701 s on 16 vCPUs (Intel Xeon).", "relaxations with a learned potential, and not DFT (73 atoms): 23 s on one shared H100.", "rev-vdW-DF2 relaxation of a slab, 6 runs (64 to 73 atoms): 82 to 651 s each on 16 vCPUs (AMD EPYC, Intel Xeon).", "rev-vdW-DF2 single point on a slab, with a search for lower electronic states, 3 runs (64 to 73 atoms): 138 to 342 s each on 16 vCPUs (Intel Xeon).", "r²SCAN+rVV10 single point on a slab, with a search for lower electronic states, 2 runs (64 to 73 atoms): 240 to 241 s each on 16 vCPUs (AMD EPYC).", "optB88-vdW single point on a slab, with a search for lower electronic states, 2 runs (64 to 73 atoms): 277 to 331 s each on 16 vCPUs (Intel Xeon).", "RPBE single point on a slab, with a search for lower electronic states, 2 runs (64 to 73 atoms): 124 to 313 s each on 16 vCPUs (AMD EPYC, Intel Xeon).", "rev-vdW-DF2 force constants of an adsorbate by finite differences in the DFT code, 2 runs (73 atoms): 549 to 904 s each on 16 vCPUs (AMD EPYC, Intel Xeon)."]}